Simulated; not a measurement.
{"formula": "Sc2Zn3Si", "space_group": "Fmmm", "property": "magnetic moments under pressure", "method": {"name": "r²SCAN, from cells of slightly less and more volume with the shape and atoms relaxed, at 0 K", "program": "dft", "known_error": "In our tests of r²SCAN on three strongly magnetic metals, the net moment's fall with pressure was within 12% of the measured one in two of them, but three times too small in YFe₂, and in 29 crystals whose d ln m/d ln V was 1 or more, another meta-GGA found no magnetic order in half, and typically differed by a factor of two in the rest."}, "caution": "Some of these results are doubtful; see the notes after them.", "values": {"log_moment_slope_with_log_volume": 0.27, "hydrostatic_bulk_modulus_GPa": 92.1}, "structure": {"cell": {"a": 6.505, "b": 8.452, "c": 14.618}, "sites": [["Sc", "8f", 0.25, 0.25, 0.25], ["Sc", "8g", 0.2475, 0, 0], ["Zn", "8i", 0, 0, 0.167], ["Zn", "16m", 0, 0.2482, 0.4168], ["Si", "8i", 0, 0, 0.3339]], "relaxed_in": "r²SCAN", "starting_structure": "a calculated one from the Alexandria database"}, "ground_state": {"method": "r²SCAN", "program": "dft", "energy_above_hull_meV_per_atom": 45, "magnetic_order": "ferromagnetic", "kind_of_order_is_decided_in_this_method": false}, "notes_on_the_results": {"notes": ["With 2% less and more volume (steps of 0.02 in ln V), and the shape and atoms relaxed, in the same magnetic order, the pressure changes by +1.92 and −1.76 GPa, which is a bulk modulus of 92.1 GPa. Each 1% of volume changes a by 0.53%, b by 0.23% and c by 0.24%.", "The integral of the spin density's size, which is 0.08 μB per atom, changes by −0.44% when squeezed and by +0.63% when stretched, so d ln m/d ln V is 0.27. The net moment changes by −0.001 and +0.002 μB per formula unit.", "Its elastic constants didn't settle whether the structure is mechanically stable, and these results are for it with its symmetry kept.", "The remaining notes are on the crystal's structure and ground state.", "The magnetic order is undecided, since a rougher run with opposed spins, which are slight within the atomic spheres, ended near or below parallel spins and wasn't followed up. DFT often gives a metal weak moments that the real one lacks, so this one's may not be real."]}, "run_times": {"this_property": ["r²SCAN relaxation in a fixed cell, 6 runs (12 atoms, 504 k-points, spin-polarised): from 20 s (2 steps) to 48 s (3 steps) on 16 vCPUs (AMD EPYC), summing to 3.4 min."]}}